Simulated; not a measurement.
{"formula": "CdFe2O4", "space_group": "Fd-3m", "property": "relaxed structure and ground state", "method": {"name": "r²SCAN", "program": "VASP 6.6.1", "in_general": "The crystal is relaxed with density functional theory in VASP, a plane-wave PAW code, using r²SCAN, a meta-GGA functional, with spin. DFT starts from a learned potential's guess (PET-MAD or PET-OMat) where that lies near the starting structure, and from the starting structure too where the guess goes far. A few collinear magnetic orders are tried wherever a moment survives, and the relaxation keeps the starting symmetry unless such an order lowers it. All this is at 0 K, for perfectly ordered crystals, without zero-point energy, spin–orbit coupling, a Hubbard U or long-range dispersion forces. VASP gives the energies, forces and stresses, and our own optimiser moves the atoms and the cell, with the stress corrected for the finite cutoff."}, "values": {"volume_Å3_per_atom": 11.78, "density_g_per_cm3": 5.8, "formation_energy_eV_per_atom": -1.528, "cohesive_energy_eV_per_atom": 4.62, "band_gap_eV": 1.48, "least_direct_gap_eV": 1.54, "magnetic_order": "antiferromagnetic", "net_spin_moment_μB_per_formula_unit": 0.0, "largest_atomic_spin_moment_μB": 3.91}, "structure": {"origin_choice": 2, "cell": {"a": 8.706}, "sites": [["Cd", "8a", 0.125, 0.125, 0.125], ["Fe", "16d", 0.5, 0.5, 0.5], ["O", "32e", 0.2675, 0.2675, 0.2675]], "relaxed_in": "r²SCAN", "starting_structure": "a calculated one from the Materials Project", "before_relaxation": {"space_group": "Fd-3m", "origin_choice": 2, "cell": {"a": 8.736}, "sites": [["Cd", "8a", 0.125, 0.125, 0.125], ["Fe", "16d", 0.5, 0.5, 0.5], ["O", "32e", 0.2672, 0.2672, 0.2672]]}}, "notes_on_the_results": {"notes": ["Relaxed CdFe₂O₄: space group Fd-3m, 14 atoms in the primitive cell, 11.78 Å³ per atom, 5.80 g/cm³", "Neighbours: Cd has 4 O at 2.15 Å [CdO₄ tetrahedron]. Fe has 6 O at 2.04 Å [FeO₆ octahedron, angles 81 to 99°]. O has 3 Fe at 2.04 Å and 1 Cd at 2.15 Å. The shortest Fe–Fe distance is 3.08 Å, Cd–Fe 3.61 Å and Cd–Cd 3.77 Å.", "Formation energy: −1.528 eV per atom, from hcp Cd (space group P6_3/mmc), ferromagnetic bcc Fe (space group Im-3m) and O₂ molecules.", "Magnetism: antiferromagnetic, with no net moment. Spins are opposed in 2/3 of the Fe–Fe pairs at 3.08 Å. The spins form (210) layers 1.0 Å apart, two up and two down. The moments within atomic spheres, whose radii are about 0.4 of each atom's shortest bond and so grow with it, are Fe ±3.91, O ±0.09 μB.", "This is the lowest state found from six collinear starts. On the structure relaxed from parallel spins, rougher runs with fewer k-points give the states these energies in meV per Fe, by the share of Fe–Fe pairs that are opposed: this order (2/3 at 3.08 Å and 1/3 at 5.34 Å), −50; 2/3 at 3.08 Å and 2/3 at 5.34 Å, −42; 1/3 at 3.08 Å and 2/3 at 5.34 Å, −33; half at 3.08 Å and half at 5.34 Å, −32; parallel, 0. With each relaxed and with the full k-points, this state lies 57 meV per Fe below parallel spins. The list leaves out the state without moments, which lies at +1644.", "This order strains the crystal by up to 0.7% and shifts atoms by up to 0.01 Å, which is averaged out in the structure above.", "Band gap (r²SCAN): 1.48 eV, indirect. The least direct gap is 1.54 eV. That is in the zone of the magnetic cell, which is twice as large as the crystal's primitive cell and folds its bands."]}, "run_times": {"this_calculation": ["VASP, r²SCAN single point, 11 runs: from 2.4 min (14 atoms, 4×4×4 k-mesh, light settings) to 23 min (28 atoms, 32 k-points, spin-polarised, light settings) on 4 vCPUs (AMD EPYC), summing to 2.0 h.", "VASP, r²SCAN single point (28 atoms, 64 k-points, spin-polarised): 16 min on 16 vCPUs (AMD EPYC).", "The learned potential PET-OMat, finite-difference Hessian to precondition DFT's relaxation, 2 runs: 8 s (14 atoms) and 10 s (28 atoms) on 4 vCPUs (AMD EPYC).", "VASP, r²SCAN relaxation, 2 runs (spin-polarised): 5.9 min (14 atoms, 4×4×4 k-mesh, 2 steps) and 13 min (28 atoms, 3×3×3 k-mesh, 3 steps) on 16 vCPUs (AMD EPYC).", "VASP, r²SCAN single point with band energies (28 atoms, 64 k-points, bands at 94 k-points, spin-polarised): 66 min on 16 vCPUs (AMD EPYC).", "Together these used 35 vCPU-hours."]}}